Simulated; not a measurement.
{"formula": "Mn2CoAl2B2", "space_group": "Cmmm", "property": "surface energy and work function", "of": {"face": "(0 0 1)", "termination": "half a plane of Mn2Co, with Al2B2 at 1.44 Å beneath it as cut"}, "method": {"name": "r²SCAN on a slab", "program": "dft", "known_error": "In our r²SCAN tests on four faces of Fe and Ni, work functions were 0.25 to 1.0 eV too low, and Fe's mean surface energy matched measurement; other magnets' are untested."}, "notes": ["The slab was started in the crystal's magnetic order, and no other was tried at the face.", "The surface stress is rough: in our test on one face of a metal, it went from 0.8 to 1.9 N/m with the mesh and the thickness.", "The moments are sizes, for each element's outermost atoms, however deep those lie. Each is within a sphere whose radius is about 0.4 of its atom's shortest bond, so a change in that bond at the face changes the value by that alone.", "The cut leaves half of one plane on each side, and a face that ends in a whole plane can have very different values.", "The cut breaks 24.3 Mn–B (2.16 to 2.19 Å), 16.2 Co–Al (2.47 Å), 16.2 Mn–Al (2.64 Å), 16.2 Mn–Mn (2.75 to 2.87 Å), 8.1 Al–Al (2.87 Å) and 4.0 Co–Co (2.87 Å) bonds per nm², for the two new faces together.", "The slab is bare and stoichiometric. A learned potential (PET-OMat) chose its cut and starting positions, from which r²SCAN relaxed it. A reconstruction may have been missed, and no other thickness was tried.", "The remaining notes are on the crystal's structure and ground state.", "r²SCAN puts the magnetic metals Cr, Fe and Co too low in energy beside many of their compounds, so one that has been made can seem unstable, most of all where that element is among its competing phases.", "r²SCAN can give a metal moments that are too large, or that the real one lacks, and can choose the wrong order."], "values": {"surface_energy_J_per_m2": 2.54, "work_function_eV": 4.07, "tensile_surface_stress_averaged_over_directions_N_per_m": 1.4, "outer_atoms_move_out_from_slab_middle_A": {"Mn": 0.07, "Co": -0.02}, "moment_within_spheres_of_topmost_atoms_μB": {"Mn": 3.42, "Co": 1.73}, "their_moment_within_spheres_in_the_crystal_μB": {"Mn": 2.33, "Co": 0.76}}, "structure": {"cell": {"a": 2.949, "b": 16.752, "c": 2.871}, "sites": [["Mn", "4i", 0, 0.1806, 0], ["Co", "2a", 0, 0, 0], ["Al", "4j", 0, 0.4182, 0.5], ["B", "4j", 0, 0.2793, 0.5]], "relaxed_in": "r²SCAN", "starting_structure": "a calculated one, made by putting other elements into a structure from the Materials Project or the Crystallography Open Database and relaxing it with the learned potential PET-OMat", "slab": {"atoms": 56, "thickness_A": 11.5, "surface_cell": {"a": 2.95, "b": 16.75, "gamma": 90.0}}}, "ground_state": {"method": "r²SCAN", "program": "dft", "energy_above_hull_meV_per_atom": 19, "magnetic_order": "antiferromagnetic"}, "notes_on_the_results": {"notes": ["Another cut of this face gives 2.63 J/m², as the mean of its two sides."]}, "run_times": {"this_property": ["The learned potential PET-OMat, first guess at the structure, which DFT may not use (14 atoms): 6 s on 4 vCPUs (AMD EPYC).", "The learned potential PET-OMat, screening and relaxations of candidate slabs, 5 runs: from 28 s (at most 96 atoms, 1 face) to 3.8 min (at most 96 atoms, 12 faces) on 16 vCPUs, summing to 7.4 min.", "r²SCAN relaxation in a fixed cell, 4 runs (spin-polarised, cell with vacuum): from 43 s (28 atoms, 91 k-points, 5 steps) to 3.9 min (56 atoms, 39 k-points, 6 steps) on 16 vCPUs (Intel Xeon), summing to 8.8 min.", "r²SCAN single point, 8 runs (spin-polarised): from 22 s (14 atoms, 1,520 k-points) to 4.7 min (56 atoms, 76 k-points, cell with vacuum) on 16 vCPUs, summing to 19 min.", "Together these used 9.3 vCPU-hours.", "These runs were for 4 cuts of its faces together."]}}